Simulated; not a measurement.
{"fragment": "cyclo[CH(O)CHCHCHCH]", "formula": "C5H5O", "face": "Rh(111)", "about": "Part of a network of reactions for the thermal atomic layer deposition of Rh on itself. The slab was cut from the crystal at rev-vdW-DF2's lattice (a = 3.811 Å), and is 6.6 Å thick, with its lowest 50% of atoms held. In rev-vdW-DF2's tests of this slab with Cl, CO and an adatom, a finer k-mesh than the energies' moved an energy of adsorption by up to 0.01 eV (0.6%), a wider cell (where the site was the same) by 0.04 eV (2.1%), and more held layers by 0.06 eV (3.0%), where the percentages are of those energies' mean size. The clean slab has no moment in rev-vdW-DF2, but r²SCAN+rVV10 has a magnetic state that is 3 meV an atom lower, which isn't used.", "method": "Plane-wave PAW DFT. rev-vdW-DF2 made the structures and vibrations, from starts that learned potentials proposed, and r²SCAN+rVV10, optB88-vdW and RPBE are single points on those structures. optB88-vdW is close kin to rev-vdW-DF2, so their agreement shows little, and RPBE has no dispersion, so it binds large fragments too weakly. A star marks what is adsorbed. Each fragment is alone in its cell on a clean face, where a film that grows is crowded and rough. Energies are electronic, with no zero-point energy unless they say so. The slab is Rh64, with its lowest 32 atoms held, in a cell of 1.01 nm² by 22.5 Å, with a dipole correction. Its k-mesh is 2×2 shifted for structures and 3×3 shifted for energies, which are extrapolated from a Gaussian smearing of 0.2 eV. Each energy had a search for lower electronic states. rev-vdW-DF2's also tested for a magnet, and the other methods have spin only where it found one. Free molecules and solids were relaxed in rev-vdW-DF2 too, in cells and meshes of their own, and each method has one cutoff for them and the slab. Atoms count as bonded within 1.22 times the sum of their covalent radii plus 0.1 Å, and hollows of different stacking aren't told apart. Wavenumbers are with the slab held still, so by the reduced mass the stretch of a bond to one of its atoms is too low, by up to about half where that atom is much the lighter.", "search": "The learned potential PET-MAD relaxed 112 starts, which were made by docking it at random sites. It then tried 96 changes to the lowest. Another learned potential relaxed 144 more starts. DFT relaxed 5 of the proposed structures.", "known_errors": ["Against 9 binding energies of H, O and small molecules on Ru, Rh and Ir, derived from measurements, the mean absolute error was 0.33 eV (29% of the mean size) in rev-vdW-DF2, 0.49 (43%) in r²SCAN+rVV10, 0.33 (29%) in optB88-vdW and 0.29 (25%) in RPBE. In rev-vdW-DF2, all of them were too strong. RPBE's error is mostly that of NH₃ and two alkanes, which it binds too weakly or not at all. In rev-vdW-DF2, 7 differences between them of over 0.2 eV (0.61 on average) were 25% off, and 100% had the right sign. So rev-vdW-DF2 missed our pass mark (0.2 eV and 25%, with differences under 50% off and 85% right in sign). Trends between faces are barely tested. No measured case had a halogen, a precursor or a large ligand, or was on Mo or a compound.", "A random 75 early fragments were searched again, about three times as hard and from another seed. In rev-vdW-DF2 that found a state over 0.1 eV lower (3% of a mean formation energy) in 6 of them, by at most 0.8 eV. The larger ones among them had had about 50 to 65 starts on PET-MAD, where later ones have 112."], "first_starts_that_became_something_else_on_PET-MAD": {"cyclo[C(O)CHCHCHCH]* + H*": 20, "[CH]1[CH][CH]2[O][CH]2[CH]1*": 5, "CHCHCHCHCHO*": 4, "cyclo[CCHCH(O)CHCH]* + H*": 3, "others": 2}, "formation_energy_eV": {"reaction": "H2O(g) + 5 CH4(g) → cyclo[CH(O)CHCHCHCH]* + 8.5 H2(g)", "rev-vdW-DF2": 4.8, "r²SCAN+rVV10": 5.28, "optB88-vdW": 4.82, "RPBE": 7.11, "range": "2.31 eV, 42% of their mean size (0.48 eV without RPBE)", "signs": "agree"}, "in_rev-vdW-DF2": {"bonded": "O to 1 Rh; C to 1 Rh (×4)", "bonds_to_the_slab_Å": {"O1–Rh(s)": [1.98], "C4–Rh(s)": [2.15], "C6–Rh(s)": [2.24], "C8–Rh(s)": [2.17], "C10–Rh(s)": [2.1]}, "own_bonds_Å": {"O1–C2": 1.4, "C2–C4": 1.52, "C4–C6": 1.42, "C6–C8": 1.47, "C2–C10": 1.55, "C8–C10": 1.48}, "bader_charge_e": -0.52, "bader_charges_e": {"O1": -0.92, "C2": 0.55, "C4": -0.09, "C6": -0.09, "C8": -0.1, "C10": -0.1}, "work_function_eV": {"clean": 5.43, "with_it": 4.75}, "d_band_centre_of_the_bonded_atoms_when_clean_eV": -1.77, "largest_move_of_a_slab_atom_Å": 0.17, "wavenumbers_cm-1": "90 119 127 315 349 402 408 461 551 569 696 706 774 819 836 905 916 931 963 998 1014 1040 1156 1210 1237 1252 1298 1346 2800 2999 3014 3040 3067", "poses_and_their_eV_above_it_on_the_structures_mesh": [["O to 1 Rh; C to 1 Rh (×4)", 0.0], ["O to 1 Rh; C to 1 Rh (×4)", 0.03], ["O to 1 Rh; C to 1 Rh (×4)", 0.12], ["O to 2 Rh; C to 1 Rh (×4)", 0.16]], "structure_Å": "O1 0.00 0.00 1.99; C2 -0.31 -1.25 2.54; H3 -0.20 -1.12 3.65; C4 -1.73 -1.74 2.25; H5 -2.59 -1.18 2.63; C6 -1.71 -3.16 2.16; H7 -2.55 -3.81 2.42; C8 -0.32 -3.65 2.09; H9 -0.03 -4.57 2.61; C10 0.56 -2.45 2.10; H11 1.53 -2.55 2.59; Rh(s) -0.42 0.16 0.06; Rh(s) -1.85 -2.17 0.16; Rh(s) -0.41 -4.51 0.10; Rh(s) 0.95 -2.22 0.05"}, "run_times": ["a search for a fragment's poses with the learned potential PET-MAD (75 atoms): 420 s on 16 vCPUs (AMD EPYC).", "relaxations with a learned potential, and not DFT (75 atoms): 33 s on one shared H100.", "rev-vdW-DF2 relaxation of a slab, 6 runs (64 to 75 atoms): 27 to 109 s each on 16 vCPUs (AMD EPYC).", "rev-vdW-DF2 single point on a slab, with a search for lower electronic states, 3 runs (64 to 75 atoms): 21 to 254 s each on 16 vCPUs (AMD EPYC).", "r²SCAN+rVV10 single point on a slab, with a search for lower electronic states, 2 runs (64 to 75 atoms): 103 to 157 s each on 16 vCPUs (AMD EPYC).", "optB88-vdW single point on a slab, with a search for lower electronic states, 2 runs (64 to 75 atoms): 43 to 65 s each on 16 vCPUs (AMD EPYC).", "RPBE single point on a slab, with a search for lower electronic states, 2 runs (64 to 75 atoms): 26 to 39 s each on 16 vCPUs (AMD EPYC).", "rev-vdW-DF2 force constants of an adsorbate by finite differences in the DFT code, 2 runs (75 atoms): 363 to 457 s each on 16 vCPUs (AMD EPYC)."]}